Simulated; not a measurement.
{"formula": "K4Er3ScO8", "space_group": "R-3m", "property": "point defect", "of": {"defect": "Ba on K's site", "site": ["K", "9e", 0.5, 0, 0]}, "method": {"name": "HSE06 supercell at one k-point, with the atoms held where r²SCAN left them after a search in PBEsol, and corrected for its size", "program": "VASP 6.6.1, with our DFT code for the band gap and the permittivities, and pydefect 0.10.1 for the correction"}, "notes": ["Only the nearest neighbours are listed, so longer bonds may be left out.", "The remaining notes are on the crystal's structure and ground state.", "Er is calculated as trivalent, with its 4f electrons held in the core, so their moment and levels are left out. Its PAW file is pslibrary's, regenerated with an added f projector that was set by agreement with VASP.", "The gap in r²SCAN is usually too narrow, but the 4f levels that are left out, above all Pr's and Tb's, can really lie inside a wide gap, and make the real one narrower still."], "caution": "Some of these results are doubtful; see the notes after them.", "structure": {"cell": {"a": 6.724, "c": 18.493}, "sites": [["K", "3a", 0, 0, 0], ["K", "9e", 0.5, 0, 0], ["Er", "9d", 0.5, 0, 0.5], ["Sc", "3b", 0, 0, 0.5], ["O", "6c", 0, 0, 0.2285], ["O", "18h", 0.1617, 0.8383, 0.5607]], "relaxed_in": "r²SCAN", "starting_structure": "a calculated one from the Alexandria database"}, "values": {"host_band_gap_eV": 5.5, "stable_charges": [1, 0], "further_charges_may_be_stable": true, "transition_levels": [{"charges": "+1/0", "above_valence_band_eV": null, "below_conduction_band_eV": null}]}, "ground_state": {"method": "r²SCAN", "program": "our DFT code", "energy_above_hull_meV_per_atom": 11, "magnetic_order_without_4f_moments": "none"}, "notes_on_the_results": {"notes": ["Charges from +1 to −3 were calculated, in a supercell of 64 atoms whose images lie 9.9 Å apart. There, at one mean-value k-point, away from Γ, VASP relaxed 17 defect structures with PBEsol, and then, with r²SCAN, the best at each charge that the defect held. A relaxation stops, often at its first step in the second functional, once it is predicted to gain under 4 meV more in the first or 8 meV in the second, and that gain is counted. One that runs out of steps may have up to 50 meV left. The size correction (after Kumagai and Oba) uses a static permittivity of 8.7 to 18.5 by axis. Of two sites it is on the one that is lowest at a charge of +1, by 0.21 eV in PBEsol. Its other charges were started only there, and on another site its levels may differ.", "VASP then ran HSE06 on three of the defect's structures and on the perfect cell, with the atoms held. Those are the states that were stable in r²SCAN or might become so, and the hybrid hasn't tested any other charge. The valence-band top is the perfect cell's highest level, moved by r²SCAN's step from its k-point to the true top, and the gap of 5.5 eV is HSE06's by our DFT code. The 4f electrons of Er are held in the core, so any band edge, level or trapping that they would bring is left out.", "As the Fermi level rises through the gap, the defect's charge goes from +1 to 0. (+1/0) isn't settled: at a charge of 0, the study in r²SCAN, with self-interaction taken out, traps its electron, and the hybrid binds it less than that study does, and by under 0.6 eV if at all, on a structure from that study. It isn't known whether the defect can turn negative.", "Counting from the valence-band top, the study from r²SCAN's energies, in the same gap, has (+1/0) at 4.74 eV. That study's energy at a charge of 0 isn't plain r²SCAN's, whose self-interaction tends to spread a carrier. The trapped electron's energy is taken from its orbital, as calculated in the same structure without that carrier. Not all of that study's levels are settled.", "At a charge of +1, it has 6 O at 2.70 Å, where K had 6 O at 2.74 Å.", "With self-interaction taken out, the study in r²SCAN traps an electron 0.76 eV from the conduction-band bottom, at a charge of 0. Methods can differ by half an eV or more on such a carrier, even on one structure.", "These further numbers aren't settled. A state at a charge of 0 isn't counted, since a carrier is bound less than in r²SCAN with its self-interaction taken out. If it is counted, then by HSE06's own states, at +1 and 0, (+1/0) lies 0.44 eV below the conduction-band bottom.", "No starting structure put a second electron into the first one's distortion, so a state with two may lie lower than any here, which would deepen its level or add one.", "HSE06 often makes so wide a gap too narrow, by a few tenths of an eV or, in the widest, by over 2 eV, so levels may lie further from one edge or both than is given, and one just inside the true gap may be missed."], "on_the_method": {"known_error": "Twenty donors' levels were 0.13 eV from measured ones on average, but the eight deeper than 0.1 eV were 0.3 off and the worst 1.2."}}, "run_times": {"this_property": ["Our DFT code, r²SCAN single point (16 atoms, 50 k-points): 3 s on 4 vCPUs (AMD EPYC).", "Our DFT code, HSE06 single point with band energies (16 atoms, 25 k-points, bands at 1 k-point): 52 s on 16 vCPUs (Intel Xeon).", "Our DFT code, r²SCAN single point with band energies (16 atoms, 108 k-points, bands at 4 k-points): 19 s on 4 vCPUs (Intel Xeon).", "Our DFT code, r²SCAN DFPT Γ-point phonons, permittivity and Born charges with their ground state (16 atoms, 50 k-points, 72-point k-mesh for the field's response in a reduced basis): 8.0 min on 16 vCPUs (Intel Xeon).", "pydefect, finite-size charge corrections, 28 runs: 2 to 6 s each on 4 vCPUs (AMD EPYC), summing to 90 s.", "Its runs, timed or not, include those on the perfect crystal, and the semilocal search for the defect's structures."]}}